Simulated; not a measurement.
{"formula": "Hf4Ir3Cu", "space_group": "I4/mmm", "property": "Bader charges", "method": {"name": "r²SCAN, with Bader's analysis of the density", "program": "our DFT code", "known_error": "In our tests on over 100 crystals, our DFT code's and VASP's mean charges of an element differed by 0.01 e in the median, and by about 0.3 e at most, in perchlorates, where our DFT code's match a calculation with all the electrons."}, "notes": ["Sites are numbered by element in the order of the structure's list, and are given only where an element's atoms differ by 0.05 e or more.", "A Bader charge is not an oxidation state: in a salt it's usually smaller, and in an alloy it also counts how the atoms share the space.", "Our own script averages the atoms' charges, and gives any maximum of the density on a bond between two like atoms of a non-metal or metalloid to those atoms.", "Electrons between the atoms, as in an electride, count as an atom's unless the density has a maximum there.", "The values leave out spin–orbit coupling."], "caution": "The crystal's structure or ground state is in some doubt; see the notes after the results.", "structure": {"cell": {"a": 4.646, "c": 12.908}, "sites": [["Hf", "8g", 0, 0.5, 0.1238], ["Ir", "2a", 0, 0, 0], ["Ir", "4e", 0, 0, 0.268], ["Cu", "2b", 0, 0, 0.5]], "relaxed_in": "r²SCAN", "starting_structure": "a calculated one from the Alexandria database"}, "values": {"mean_charges_e": {"Hf": 1.7, "Ir": -2.08, "Cu": -0.58}, "charges_of_unlike_sites_e": {"Ir1": -2.43, "Ir2": -1.9}, "mean_basin_volumes_Å3": {"Hf": 12.9, "Ir": 24.3, "Cu": 14.8}}, "ground_state": {"method": "r²SCAN", "program": "our DFT code", "energy_above_hull_meV_per_atom": 48, "magnetic_order": "none"}, "notes_on_the_results": {"notes": ["The remaining notes are on the crystal's structure and ground state.", "Another structure of this formula, one built by analogy with a form of Hf₄Co₃Cu, in space group Pmm2, lies 15 meV per atom below the crystal."]}, "run_times": {"this_property": ["Our DFT code, r²SCAN single point with Bader charges (8 atoms, 800 k-points): 56 s on 4 vCPUs (Intel Xeon)."]}}